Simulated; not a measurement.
{"formula": "Ba2BiCuO6", "space_group": "I4/mmm", "property": "optical response and colour of a metal", "method": {"name": "r²SCAN", "program": "dft", "known_error": "In our tests on 21 metals, its reflectance near 633 nm missed the measured one by 4 percentage points in the median, but by 19 to 28 in copper, TiN and AuAl₂, and in an earlier test by 38 in VN."}, "notes": ["The spectrum is that of independent particles, without local fields or spin–orbit coupling. The free electrons' damping isn't calculated, but taken as 0.1 eV. The transitions between bands are smeared by 0.1 eV, and their lifetimes, which would smooth peaks and dips, are left out.", "A reflectance is a flat surface's at normal incidence, and the colour is that of its mirror reflection in daylight. They and ε are means over polarisations. The film is free-standing and has that mean ε, and the sunlight is AM1.5G. The sphere is far smaller than the wavelength, and a value for a range is a mean over photon energy. The dip is the lowest clear local minimum from 390 to 750 nm, and its place is only rough.", "Correlation, which makes the electrons of a narrow d band heavier, is left out, so the real plasma energies are probably lower."], "caution": "Some of these results are doubtful; see the notes after them.", "structure": {"cell": {"a": 5.698, "c": 8.749}, "sites": [["Ba", "4d", 0, 0.5, 0.25], ["Bi", "2a", 0, 0, 0], ["Cu", "2b", 0, 0, 0.5], ["O", "4e", 0, 0, 0.2316], ["O", "8h", 0.2666, 0.2666, 0]], "relaxed_in": "r²SCAN", "starting_structure": "a calculated one from the Alexandria database"}, "values": {"unscreened_plasma_energy_of_free_electrons_eV": null, "polarisation_of_plasmon_and_onset": "none, as they are those of the mean ε", "lowest_plasmon_eV": null, "interband_onset_eV": 0.39, "reflectance_percent": {"450 nm": 17, "550 nm": 27, "633 nm": 34, "650 nm": 35}, "permittivity_at_633_nm": {"ε1": 0.3, "ε2": 6.3}, "dip_in_reflectance": {"wavelength_nm": 440, "reflectance_percent": 17}, "interband_ε2": {"0.5 eV": 5.8, "0.75 eV": 8.3, "1 eV": 14, "1.25 eV": 20, "1.5 eV": 17, "2 eV": 6.2, "3 eV": 3.8, "5 eV": 1.5}, "colour_CIELAB": {"L*": 60, "a*": 3, "b*": 17, "C*": 17}, "sunlight_absorbed_by_an_opaque_piece_percent": 62, "daylight_through_a_10_nm_film_percent": 61, "width_of_hyperbolic_range_eV": 0.0, "absorption_of_a_small_sphere_in_water_um2_per_um3": {"400 to 700 nm": 27, "700 to 1350 nm": 8.3}, "mean_interband_ε2_from_800_to_2500_nm": 14}, "ground_state": {"method": "r²SCAN", "program": "dft", "energy_above_hull_meV_per_atom": 44, "magnetic_order": "none"}, "notes_on_the_results": {"notes": ["In this method it is a semimetal, whose few free carriers depend on how the Fermi level is smeared. Their plasma energy comes out about 0.4 eV (0.3 across c and 0.5 along c), which is too rough to count as a value, and the plasmon gets none either.", "Up to 8 eV, the mean ε₂ of the transitions between bands has local peaks of 20 at 1.3 eV, 4.6 at 3.2 eV and 1.6 at 5.0 eV. It first reaches 1 at 0.39 eV.", "At 633 nm, depending on the polarisation, it reflects 33% across c and 35% along c, a contrast of 2 points.", "Between 0.5 and 5 eV, a small sphere of it in water absorbs with its most prominent peak at 3.56 eV, where its cross-section for each volume is 44 μm² per μm³ and ε is 0.03 + 3.3i for the polarisation that absorbs most. The sphere's plasmon needs ε₁ near −3.5 and a small ε₂.", "From 1.43 eV to 1.97 eV, ε₁ is negative for one polarisation and positive for another, and that is the widest of several such stretches. But to count as hyperbolic it has to be larger in size than ε₂ in both, and no such range is 0.05 eV wide. Within that stretch it comes nearest at 1.62 eV, where ε is −8.5 + 12i across c and 5.0 + 7.4i along c.", "The remaining notes are on the crystal's structure and ground state.", "The crystal's relaxation began in space group C2/m with 10 atoms in the primitive cell, and ended within 0.03 Å of the higher symmetry of space group I4/mmm.", "The ground state's bands, in r²SCAN, touch or overlap only slightly, and that functional can close a real gap."]}, "run_times": {"this_property": ["r²SCAN single point with independent-particle optics (10 atoms, 432 k-points, 100 bands, k·p interpolation between the k-points): 41 s on 16 vCPUs (AMD EPYC)."]}}